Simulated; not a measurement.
{"formula": "Gd2CoGa8", "space_group": "P4/mmm", "property": "altermagnetism and spin splitting", "method": {"name": "r²SCAN", "program": "dft", "known_error": "Its classing of a given order agreed with a second analysis for all 137 antiferromagnets in our tests, so it is as sure as the calculated order and structure."}, "notes": ["In the calculated order, spins are opposed in half of the Gd–Gd pairs at 4.22 Å and in all at 4.33 Å. The real crystal's pattern can be another.", "The remaining notes are on the crystal's structure and ground state.", "r²SCAN puts the magnetic metals Cr, Fe and Co too low in energy beside many of their compounds, so one that has been made can seem unstable, most of all where that element is among its competing phases.", "r²SCAN can choose the wrong magnetic order in a metal."], "values": {"is_altermagnet": false, "largest_spin_moment_within_a_sphere_μB": 7.1}, "structure": {"cell": {"a": 4.219, "c": 11.08}, "sites": [["Gd", "2g", 0, 0, 0.3047], ["Co", "1a", 0, 0, 0], ["Ga", "2e", 0, 0.5, 0.5], ["Ga", "2h", 0.5, 0.5, 0.3024], ["Ga", "4i", 0, 0.5, 0.1147]], "relaxed_in": "r²SCAN", "starting_structure": "a calculated one from the Materials Project"}, "ground_state": {"method": "r²SCAN", "program": "dft", "energy_above_hull_meV_per_atom": 23, "magnetic_order": "antiferromagnetic"}, "notes_on_the_results": {"notes": ["It isn't an altermagnet, since a translation takes one spin's atoms to the other's, which makes the two spins' bands the same at every k-point. None of the orders that were searched is one."]}}